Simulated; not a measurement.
{"formula": "Na3SbS4", "space_group": "P-42_1c", "property": "relaxed structure and ground state", "method": {"name": "LAK", "program": "VASP 6.6.1", "in_general": "The crystal is relaxed with density functional theory in VASP, a plane-wave PAW code, using LAK, a meta-GGA functional, with spin. DFT starts from a learned potential's guess (PET-MAD or PET-OMat) where that lies near the starting structure, and from the starting structure too where the guess goes far. A few collinear magnetic orders are tried wherever a moment survives, and the relaxation keeps the starting symmetry unless such an order lowers it. All this is at 0 K, for perfectly ordered crystals, without zero-point energy, spin–orbit coupling, a Hubbard U or long-range dispersion forces. VASP gives the energies, forces and stresses, and our own optimiser moves the atoms and the cell, with the stress corrected for the finite cutoff."}, "values": {"volume_Å3_per_atom": 23.64, "density_g_per_cm3": 2.8, "formation_energy_eV_per_atom": -0.956, "band_gap_eV": 2.64, "least_direct_gap_eV": 2.64, "magnetic_order": "none"}, "structure": {"cell": {"a": 7.131, "c": 7.437}, "sites": [["Na", "2a", 0, 0, 0], ["Na", "4d", 0, 0.5, 0.0917], ["Sb", "2b", 0, 0, 0.5], ["S", "8e", 0.1699, 0.2132, 0.3221]], "relaxed_in": "LAK", "starting_structure": "a measured one from the Crystallography Open Database", "before_relaxation": {"space_group": "P-42_1c", "cell": {"a": 7.165, "c": 7.29}, "sites": [["Na", "2a", 0, 0, 0], ["Na", "4d", 0, 0.5, 0.0601], ["Sb", "2b", 0, 0, 0.5], ["S", "8e", 0.1724, 0.2056, 0.3171]]}}, "measured": ["Measured at an unlisted temperature: a = 7.165 Å and c = 7.290 Å (Gamo et al., ACS Applied Energy Materials, 2021; COD 4518779). The relaxed volume is 1.1% larger. In the measured cell, the relaxed fractional coordinates put every atom within 0.23 Å of its measured place."], "notes_on_the_results": {"notes": ["Relaxed Na₃SbS₄: space group P-42_1c, 16 atoms in the primitive cell, 23.64 Å³ per atom, 2.80 g/cm³", "Neighbours: Na1 has 8 S (4 at 3.09 and 4 at 3.39 Å) [NaS₈ triangular dodecahedron]. Na2 has 6 S (2 at 2.87, 2 at 2.93 and 2 at 3.11 Å). Sb has 4 S at 2.35 Å [SbS₄ tetrahedron]. S has 1 Sb at 2.35 Å and 5 Na at 2.87 to 3.39 Å. The shortest Na–Na distance is 3.63 Å and Na–Sb 3.63 Å.", "Formation energy: −0.956 eV per atom, from bcc Na (space group Im-3m), rhombohedral Sb (space group R-3m) and orthorhombic S₈ (space group Fddd).", "Magnetism: no moments survive from a start with parallel spins.", "Band gap (LAK): 2.64 eV, direct, at Γ."]}, "run_times": {"this_calculation": ["VASP, LAK single point, 2 runs (16 atoms): 4.7 min (54 k-points) and 7.0 min (3×3×3 k-mesh, spin-polarised, light settings) on 4 vCPUs (Intel Xeon).", "The learned potential PET-OMat, finite-difference Hessian to precondition DFT's relaxation (16 atoms): 17 s on 4 vCPUs (Intel Xeon).", "VASP, LAK relaxation (16 atoms, 3×3×3 k-mesh, 7 steps): 16 min on 16 vCPUs (AMD EPYC).", "VASP, LAK single point with band energies (16 atoms, 36 k-points, bands at 27 k-points): 5.8 min on 16 vCPUs (AMD EPYC).", "Together these used 6.7 vCPU-hours."]}}